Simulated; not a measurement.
{"formula": "Ba10MgMn6O24F2", "space_group": "P1", "property": "relaxed structure and formation energy", "method": {"name": "r²SCAN+U (U = 1.7 eV on Mn)", "program": "dft", "known_error": "On oxides and halides with a U in our tests, it missed measured formation enthalpies by 0.03 eV per atom and volumes by 1% on average. Its competing phases and elements may have used any of our builds. Put on one zero, their energies agreed within 0.13 meV per atom in nine of ten, but about one magnetic run in fifty ended in another state."}, "notes": ["The hull is built from a list of measured and predicted phases of these elements, in the same method. Most of those were relaxed by a learned potential and then loosely by DFT, which in a few left the potential's cell as it was.", "The energies of the metals with a U, and of O₂, F₂ and Cl₂, each have a shift that is fitted to measured formation enthalpies.", "In our tests on fluorides of Cr and Co, the method favoured the metal's higher valence by about 0.2 eV per metal atom, which bears on the energy above the hull.", "A label such as Ba1 counts that element's sites, in the structure's order.", "In our tests on oxides, the gap in r²SCAN with a U missed measured ones by 0.5 eV on average, and was about as often too wide as too narrow.", "r²SCAN+U can choose the wrong magnetic order, or give one to a crystal that really has none."], "caution": "Some of these results are doubtful; see the notes after them.", "structure": {"cell": {"a": 8.08, "b": 10.256, "c": 10.353, "alpha": 119.39, "beta": 89.52, "gamma": 92.46}, "sites": [["Ba", "1a", 0, 0, 0], ["Ba", "1a", -0.0071, 0.7168, 0.5018], ["Ba", "1a", 0.221, 0.3287, 0.4366], ["Ba", "1a", 0.2506, 0.6614, 0.0786], ["Ba", "1a", 0.4731, 0.2427, 0.9897], ["Ba", "1a", 0.5045, 0.7487, 0.7661], ["Ba", "1a", 0.5496, 0.9598, 0.4832], ["Ba", "1a", 0.7067, 0.3347, 0.4176], ["Ba", "1a", 0.7589, 0.6631, 0.0957], ["Ba", "1a", 0.8794, 0.2386, 0.7757], ["Mg", "1a", 0.1915, 0.0689, 0.6159], ["Mn", "1a", -0.0118, 0.6177, 0.7835], ["Mn", "1a", 0.0237, 0.9576, 0.36], ["Mn", "1a", 0.4789, 0.5899, 0.3818], ["Mn", "1a", 0.4887, 0.3478, 0.7188], ["Mn", "1a", 0.4909, 0.0161, 0.1475], ["Mn", "1a", 0.9823, 0.3858, 0.1352], ["O", "1a", -0.0245, 0.5072, 0.5972], ["O", "1a", -0.0097, 0.5205, 0.8773], ["O", "1a", 0.0181, 0.8758, 0.1648], ["O", "1a", 0.0302, 0.5714, 0.2163], ["O", "1a", 0.0497, 0.1481, 0.5205], ["O", "1a", 0.1136, 0.2878, -0.002], ["O", "1a", 0.16, 0.7316, 0.8328], ["O", "1a", 0.1917, 0.8912, 0.4176], ["O", "1a", 0.3342, 0.0401, 0.054], ["O", "1a", 0.3283, 0.6663, 0.5076], ["O", "1a", 0.3809, 0.1818, 0.7152], ["O", "1a", 0.4551, 0.4601, 0.6354], ["O", "1a", 0.4513, 0.4011, 0.2903], ["O", "1a", 0.4567, 0.1043, 0.3325], ["O", "1a", 0.5175, 0.4608, 0.9081], ["O", "1a", 0.4911, 0.6595, 0.2642], ["O", "1a", 0.5121, 0.8292, 0.0775], ["O", "1a", 0.6643, 0.0938, 0.118], ["O", "1a", 0.6579, 0.6333, 0.483], ["O", "1a", 0.6599, 0.2532, 0.6175], ["O", "1a", 0.7923, 0.3633, 0.0569], ["O", "1a", 0.8262, 0.7322, 0.8427], ["O", "1a", 0.8424, 0.8766, 0.3889], ["O", "1a", 0.9823, 0.3197, 0.2564], ["F", "1a", 0.0593, 0.9968, 0.7236], ["F", "1a", 0.6493, 0.0101, 0.7573]], "relaxed_in": "r²SCAN+U (U = 1.7 eV on Mn)", "before_relaxation": {"source": "a calculated one from the Materials Project", "space_group": "P1", "cell": {"a": 8.184, "b": 10.448, "c": 10.493, "alpha": 119.03, "beta": 90.26, "gamma": 91.89}, "sites": [["Ba", "1a", 0, 0, 0], ["Ba", "1a", 0.0092, 0.7186, 0.508], ["Ba", "1a", 0.2396, 0.3163, 0.4217], ["Ba", "1a", 0.2599, 0.6706, 0.0968], ["Ba", "1a", 0.4886, 0.2413, 0.9956], ["Ba", "1a", 0.5104, 0.7307, 0.7675], ["Ba", "1a", 0.5791, 0.9673, 0.5028], ["Ba", "1a", 0.7218, 0.3375, 0.432], ["Ba", "1a", 0.7654, 0.6633, 0.0992], ["Ba", "1a", 0.9185, 0.2484, 0.7829], ["Mg", "1a", 0.2119, 0.064, 0.6069], ["Mn", "1a", 0.005, 0.6208, 0.7882], ["Mn", "1a", 0.0312, 0.9546, 0.3585], ["Mn", "1a", 0.4967, 0.5953, 0.3915], ["Mn", "1a", 0.4978, 0.3492, 0.7294], ["Mn", "1a", 0.5004, 0.0198, 0.1571], ["Mn", "1a", 0.9876, 0.3858, 0.1423], ["O", "1a", 0.0001, 0.5061, 0.6028], ["O", "1a", 0.0082, 0.5304, 0.8891], ["O", "1a", 0.0139, 0.8766, 0.1648], ["O", "1a", 0.0397, 0.5695, 0.2246], ["O", "1a", 0.066, 0.1442, 0.5129], ["O", "1a", 0.1229, 0.2862, 0.0105], ["O", "1a", 0.1712, 0.7413, 0.8404], ["O", "1a", 0.2063, 0.8879, 0.4125], ["O", "1a", 0.3308, 0.0692, 0.0953], ["O", "1a", 0.3417, 0.6651, 0.5135], ["O", "1a", 0.3919, 0.1806, 0.7211], ["O", "1a", 0.4614, 0.4501, 0.6335], ["O", "1a", 0.4748, 0.4072, 0.2959], ["O", "1a", 0.4925, 0.1025, 0.345], ["O", "1a", 0.5065, 0.4672, 0.9198], ["O", "1a", 0.5098, 0.6721, 0.2799], ["O", "1a", 0.5121, 0.8313, 0.075], ["O", "1a", 0.6685, 0.0923, 0.115], ["O", "1a", 0.6727, 0.6379, 0.4993], ["O", "1a", 0.6789, 0.2637, 0.6397], ["O", "1a", 0.8027, 0.3673, 0.0543], ["O", "1a", 0.8363, 0.7287, 0.8387], ["O", "1a", 0.853, 0.8682, 0.3858], ["O", "1a", 0.9805, 0.3176, 0.2622], ["F", "1a", 0.0836, 0.9971, 0.7196], ["F", "1a", 0.6925, 0.0294, 0.7704]]}}, "values": {"formation_energy_eV_per_atom": -2.553, "energy_above_hull_meV_per_atom": 106, "band_gap_eV": 1.37, "gap_is_direct": true, "least_direct_gap_eV": 1.37, "density_g_per_cm3": 4.78, "volume_Å3_per_atom": 17.36, "magnetic_order": "ferromagnetic", "kind_of_order_is_decided_in_this_method": false, "net_moment_μB_per_formula_unit": 14.0, "dimensions_of_bonding": 3, "is_polar": true, "nearest_neighbours_Å": {"Mn–O": 1.68, "Mg–O": 1.86, "Mg–F": 1.91, "Ba–O": 2.48, "Ba–F": 2.69}, "neighbours": {"Ba1": "7 O at 2.59 to 3.06 Å and 1 F at 2.88 Å", "Ba2 and Ba7": "6 O at 2.57 to 2.95 Å and 1 F at 2.69 to 2.75 Å [more O from 3.50 Å]", "Ba3": "7 O (6 at 2.60 to 2.83 and 1 at 3.25 Å) [1 more O at 3.73 Å]", "Ba4": "8 O at 2.67 to 3.17 Å [1 more O at 3.62 Å]", "Ba5": "7 O at 2.68 to 2.96 Å and 1 F at 2.85 Å", "Ba6": "7 O (6 at 2.59 to 2.91 and 1 at 3.35 Å) and 1 F at 2.92 Å [2 more O at 3.81 to 3.90 Å]", "Ba8": "8 O at 2.60 to 2.87 Å", "Ba9": "9 O at 2.74 to 3.07 Å", "Ba10": "5 O at 2.48 to 2.82 Å and 2 F at 2.75 and 2.86 Å [1 more O at 3.61 Å]", "Mg": "3 O (1 at 1.86, 1 at 1.96 and 1 at 1.97 Å) and 1 F at 1.91 Å [MgO₃F, with angles of 84 to 124°]", "Mn1, Mn3, Mn5 and Mn6": "4 O at 1.68 to 1.70 Å [MnO₄ tetrahedron, angles 105 to 114°]", "Mn2 and Mn4": "4 O at 1.73 to 1.86 Å [MnO₄, with angles of 93 to 137°]", "O1, O2, O3, O4, O6, O7, O13, O14, O15, O16, O17, O18, O19, O21, O23 and O24": "1 Mn at 1.68 to 1.77 Å and 3 Ba at 2.57 to 3.07 Å", "O5 and O11": "1 Mn at 1.85 to 1.86 Å, 1 Mg at 1.86 to 1.96 Å and 2 Ba at 2.70 to 2.77 Å", "O8": "1 Mn at 1.78 Å, 1 Mg at 1.97 Å and 3 Ba (1 at 2.79, 1 at 2.95 and 1 at 3.17 Å)", "O9 and O10": "1 Mn at 1.69 to 1.70 Å and 3 Ba (2 at 2.68 to 2.79 and 1 at 3.25 to 3.35 Å)", "O12 and O20": "1 Mn at 1.75 to 1.78 Å and 3 Ba at 2.48 to 2.86 Å", "O22": "1 Mn at 1.70 Å and 3 Ba (1 at 2.74, 1 at 2.76 and 1 at 3.07 Å)", "F1": "1 Mg at 1.91 Å and 3 Ba (1 at 2.69, 1 at 2.75 and 1 at 2.88 Å)", "F2": "4 Ba at 2.75 to 2.92 Å"}, "shortest_distances_of_other_pairs_Å": {"Mg–Mn": 2.67, "Ba–Mg": 3.1, "Ba–Mn": 3.35, "Ba–Ba": 3.93}, "lowest_mixture_of_other_formulas": [{"formula": "Ba6Mn5O16", "space_group": "Cmce", "share_of_atoms": 0.628, "formation_energy_eV_per_atom": -2.586, "structure_is_from": "the Materials Project"}, {"formula": "Ba5Mn3O12F", "space_group": "P6_3/m", "share_of_atoms": 0.163, "formation_energy_eV_per_atom": -2.582, "structure_is_from": "the Materials Project"}, {"formula": "BaO2", "space_group": "I4/mmm", "share_of_atoms": 0.105, "formation_energy_eV_per_atom": -2.186, "structure_is_from": "the Materials Project"}, {"formula": "BaF2", "space_group": "Fm-3m", "share_of_atoms": 0.058, "formation_energy_eV_per_atom": -4.197, "structure_is_from": "the Materials Project"}, {"formula": "MgO", "space_group": "Fm-3m", "share_of_atoms": 0.046, "formation_energy_eV_per_atom": -3.047, "structure_is_from": "the Materials Project"}], "energy_above_that_mixture_meV_per_atom": 106}, "notes_on_the_results": {"notes": ["DFT reaches this structure both by itself and after a learned potential has taken the relaxation's first steps. No distortion of lower symmetry was looked for, except any that an order of spins or orbitals brings, so the crystal may be unstable against one.", "The lowest orders that were compared lie within 1 meV per magnetic atom of each other, so in this method the crystal would order only below about 10 K, if at all, unless other pairs of spins couple more strongly.", "Through its 5 to 9 O and 0 to 2 F, each Ba shares faces with 0 to 2 Ba, edges with 3 to 6 Ba, 0 to 1 Mg and 1 to 3 Mn, and corners with 0 to 6 Ba, 0 to 1 Mg and 2 to 5 Mn. Through its 3 O and 1 F, Mg shares edges with 3 Ba and 1 Mn, and corners with 4 Ba and 1 Mn. Through their 4 O, Mn1, Mn3, Mn5 and Mn6 each share edges with 3 Ba, and corners with 6 Ba. Through its 4 O, Mn2 shares edges with 3 Ba and 1 Mg, and corners with 5 Ba. Through its 4 O, Mn4 shares edges with 3 Ba, and corners with 5 Ba and 1 Mg.", "The formation energy is relative to bcc Ba, hcp Mg, Mn's fitted energy, O₂'s fitted energy and F₂'s fitted energy.", "No other structure of this formula was found to lie lower.", "The magnetic order is undecided, since the lowest states are too close to rank with confidence.", "Occupations of the d shells' natural orbitals, out of 1 for each spin, with U = 1.7 eV on Mn: Mn1, majority 0.99 × 2, 0.49, 0.48 × 2 and minority 0.39 × 2, 0.38, 0.26 × 2; Mn2, majority 0.99 × 3, 0.48 × 2 and minority 0.32, 0.30, 0.22, 0.17, 0.16; Mn3, majority 0.99 × 2, 0.49 × 2, 0.48 and minority 0.39 × 2, 0.38, 0.26 × 2; Mn4, majority 0.99 × 2, 0.98, 0.48, 0.47 and minority 0.32, 0.29, 0.22, 0.18, 0.16. Other sites are left out.", "The electrons with a U may settle in several states, and this is the lowest that a search found in this cell.", "The band gap is direct, at the zone-boundary point k = (0.5, 0, −0.5). Both edges of the gap belong to the majority spin. The valence bands are as high at Γ, to within 0.01 eV. Here k is in the reciprocal axes of the conventional cell."]}, "run_times": {"relaxation_and_ground_state": ["The learned potential PET-OMat, first guess at the structure, which DFT may not use (43 atoms): 17 s on 4 vCPUs (Intel Xeon).", "r²SCAN+U single point, 58 runs (spin-polarised): from 14 s (43 atoms, 8 k-points, light settings) to 2.9 min (86 atoms, 32 k-points) on 16 vCPUs, summing to 33 min.", "r²SCAN+U single point (43 atoms, 8 k-points, light settings): 57 s on 4 vCPUs (Intel Xeon).", "r²SCAN+U search for the lowest filling of the orbitals, 3 runs (43 atoms, 8 k-points, spin-polarised, light settings): 40 to 63 s each on 16 vCPUs (AMD EPYC), summing to 2.7 min.", "r²SCAN+U relaxation, 2 runs (43 atoms, spin-polarised, 8 steps): 50 s (8 k-points) and 1.9 min (18 k-points) on 16 vCPUs (AMD EPYC).", "r²SCAN+U single point with band energies, 3 runs (43 atoms, 64 k-points, spin-polarised): from 2.1 min (bands at 15 k-points) to 3.0 min (bands at 68 k-points) on 16 vCPUs, summing to 7.9 min.", "Together these used 12 vCPU-hours."]}}